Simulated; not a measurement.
{"formula": "Li3CeY2Te6", "space_group": "C2/m", "property": "orbital make-up of the electronic states", "method": {"name": "r²SCAN+rVV10, with Löwdin's projections of the states", "program": "our DFT code", "known_error": "In our tests on 61 crystals, our DFT code and VASP agreed within 0.05 eV on a centre and 1 point on a share nine times in ten, but another choice of orbitals often changes a share by 10 to 60% of itself, and typically moves a centre by 0.1 eV, or by 0.3 for an early metal's d and 0.7 for a metal's p."}, "notes": ["Our DFT code projects the states on free atoms' orbitals, made orthogonal by Löwdin's method, and our own script averages over energy, so counts and shares are approximate.", "A shell's centre is the mean energy of the middle 80% of its filled states, over all its element's atoms, and its marks are the means around their 10% and 90% points. Its count includes its share of the bonds, so a formally empty shell has one too.", "Energies are from the valence-band top, and states are counted down to −12 eV, or −17 for Ce 5d, Y 4d, Te 5s and Te 5p. A shell may have gaps between its marks, so its centre is a mean and needn't be a level. Weight in a distant band can pull a mark far out, and the centre too.", "The shares of the highest filled and the lowest empty state are means over any states that are degenerate with them. Those within 0.3 eV can differ, since a flatter band nearby can outweigh that state.", "The rest of the states lies in shells that aren't named, such as most elements' outer s, or in no orbital, as between the atoms. Most metals' empty p shells aren't projected on, so their neighbours' counts and shares take in part of that weight.", "The d shells of Ce and Y are wide enough to take in part of the neighbours' states, so their weight in the filled states can be too high.", "These states are calculated without spin–orbit coupling, which would split Ce 4f and Te 5p.", "The remaining notes are on the crystal's structure and ground state.", "r²SCAN leaves the 4f electron of trivalent Ce at the Fermi level, which can make an insulator a metal. A partly filled 4f shell has several states in r²SCAN, and a calculation can end in one that is up to 0.1 eV per atom above the lowest.", "Beside the open 4f shell of trivalent Ce, Eu or Yb, the gap in r²SCAN+rVV10 usually opens at the 4f levels, and was 4 to 8 times too narrow in our tests on five oxides.", "r²SCAN+rVV10 can choose the wrong magnetic order, or give one to a crystal that really has none."], "caution": "The crystal's structure or ground state is in some doubt; see the notes after the results.", "structure": {"cell": {"a": 7.589, "b": 13.146, "c": 7.467, "beta": 109.81}, "sites": [["Li", "2a", 0, 0, 0], ["Li", "4g", 0, 0.3337, 0], ["Ce", "2d", 0, 0.5, 0.5], ["Y", "4h", 0, 0.1668, 0.5], ["Te", "4i", 0.2436, 0, 0.7582], ["Te", "8j", 0.243, 0.1712, 0.2428]], "relaxed_in": "r²SCAN+rVV10", "starting_structure": "a calculated one from the Alexandria database"}, "values": {"filled_shells": {"Ce 5d": {"electrons_per_atom": 1.9, "centre_eV": null, "lower_mark_eV": null, "upper_mark_eV": -1.6}, "Ce 4f": {"electrons_per_atom": 1.3, "centre_eV": -0.16, "lower_mark_eV": -1.6, "upper_mark_eV": 0.0}, "Y 4d": {"electrons_per_atom": 1.8, "centre_eV": null, "lower_mark_eV": null, "upper_mark_eV": -1.6}, "Te 5s": {"electrons_per_atom": 1.7, "centre_eV": -10.84, "lower_mark_eV": -11.2, "upper_mark_eV": -10.0}, "Te 5p": {"electrons_per_atom": 4.8, "centre_eV": -2.44, "lower_mark_eV": -3.7, "upper_mark_eV": -1.3}}, "shares_within_0.3_eV_of_the_valence_band_top_percent": {"Ce 4f": 99}, "shares_within_0.3_eV_of_the_conduction_band_bottom_percent": {"Ce 4f": 56, "Y 4d": 25, "Ce 5d": 10, "Te 5p": 4, "the rest": 4}, "shares_of_the_highest_filled_state_percent": {"Ce 4f": 99}, "shares_of_the_lowest_empty_state_percent": {"Y 4d": 54, "Ce 5d": 31, "Te 5p": 7, "the rest": 8}, "other_spins_edge_below_the_valence_band_top_eV": 0.56, "other_spins_edge_above_the_conduction_band_bottom_eV": 0.06, "top_and_bottom_have_opposite_spins": false}, "ground_state": {"method": "r²SCAN+rVV10", "program": "our DFT code", "energy_above_hull_meV_per_atom": 7, "magnetic_order": "ferromagnetic", "kind_of_order_is_decided_in_this_method": false}, "notes_on_the_results": {"notes": ["Part of Ce 5d lies far down, among the s bands, which pull its lower mark down to −9.5 eV, and can pull its centre too, which comes out at −3.20 eV, so neither is given as a value.", "Part of Y 4d lies far down, among the s bands, which pull its lower mark down to −9.2 eV, and can pull its centre too, which comes out at −3.08 eV, so neither is given as a value.", "The remaining notes are on the crystal's structure and ground state.", "The magnetic order is undecided, since the lowest states are too close to rank with confidence. The spins lie 7.5 Å or more apart and hardly couple, so they would be paramagnetic at all but the lowest temperatures."]}, "run_times": {"this_property": ["Our DFT code, r²SCAN+rVV10 single point with density of states (12 atoms, 100 k-points, 648-point k-mesh for the density of states, spin-polarised): 2.1 min on 16 vCPUs (Intel Xeon)."]}}